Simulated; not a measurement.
{"formula": "InSnBr4Cl", "space_group": "C2/m", "property": "relaxed structure and formation energy", "method": {"name": "r²SCAN+rVV10", "program": "dft", "known_error": "On layered crystals in our tests, it missed measured formation enthalpies by 0.08 eV per atom and volumes by 1.9% on average. Its competing phases and elements may have used any of our builds. Put on one zero, their energies agreed within 0.13 meV per atom in nine of ten, but about one magnetic run in fifty ended in another state."}, "notes": ["A learned potential took the relaxation's first steps, and DFT finished it. No distortion of lower symmetry was looked for, except any that an order of spins or orbitals brings, so the crystal may be unstable against one.", "The values with spin–orbit coupling rest on a further run, with no atom moved. All the others leave it out.", "The hull is built from a list of measured and predicted phases of these elements, in the same method. Most of those were relaxed by a learned potential and then loosely by DFT, which in a few left the potential's cell as it was.", "A label such as Br1 counts that element's sites, in the structure's order.", "Our list of phases has no other structure of this formula, so none was compared.", "The gap of a halide in r²SCAN+rVV10 is typically 25 to 35% too narrow, by our tests."], "values": {"formation_energy_eV_per_atom": -0.923, "energy_above_hull_meV_per_atom": 97, "cohesive_energy_eV_per_atom": 2.83, "band_gap_eV": 2.74, "gap_is_direct": false, "least_direct_gap_eV": 2.78, "density_g_per_cm3": 3.66, "volume_Å3_per_atom": 38.14, "magnetic_order": "none", "formation_energy_with_spin_orbit_eV_per_atom": -0.917, "band_gap_with_spin_orbit_eV": 2.72, "least_direct_gap_with_spin_orbit_eV": 2.76, "dimensions_of_bonding": 2, "is_polar": false, "nearest_neighbours_Å": {"In–Br": 2.5, "Sn–Cl": 2.59}, "neighbours": {"In": "4 Br (1 at 2.50, 1 at 2.53 and 2 at 2.54 Å) [InBr₄ tetrahedron, angles 98 to 116°]", "Sn": "2 Cl at 2.59 and 2.69 Å (80° apart) and 4 Br (2 at 2.99, 1 at 3.11 and 1 at 3.41 Å) [1 more Br at 3.86 Å]", "Br1": "1 In at 2.53 Å and 1 Sn at 3.11 Å (In–Br–Sn 104°)", "Br2": "1 In at 2.50 Å and 1 Sn at 3.41 Å (In–Br–Sn 156°)", "Br3": "1 In at 2.54 Å and 1 Sn at 2.99 Å (In–Br–Sn 127°)", "Cl": "2 Sn at 2.59 and 2.69 Å (100° apart)"}, "lowest_mixture_of_other_formulas": [{"formula": "InBr3", "space_group": "C2/m", "share_of_atoms": 0.571, "formation_energy_eV_per_atom": -1.007, "structure_is_from": "the Materials Project"}, {"formula": "SnBrCl", "space_group": "Pnma", "share_of_atoms": 0.429, "formation_energy_eV_per_atom": -1.038, "structure_is_from": "OQMD"}], "energy_above_that_mixture_meV_per_atom": 97}, "structure": {"cell": {"a": 12.253, "b": 9.656, "c": 9.945, "beta": 114.82}, "sites": [["In", "4i", 0.1314, 0, 0.3348], ["Sn", "4i", 0.4423, 0, 0.7776], ["Br", "4i", 0.164, 0, 0.6033], ["Br", "4i", 0.3415, 0, 0.3537], ["Br", "8j", -0.0018, 0.1981, 0.1896], ["Cl", "4i", 0.3534, 0, 0.972]], "relaxed_in": "r²SCAN+rVV10", "before_relaxation": {"source": "a calculated one from the Alexandria database", "space_group": "C2/m", "cell": {"a": 13.132, "b": 9.894, "c": 10.285, "beta": 115.65}, "sites": [["In", "4i", 0.1487, 0, 0.3451], ["Sn", "4i", 0.4314, 0, 0.7789], ["Br", "4i", 0.1716, 0, 0.6062], ["Br", "4i", 0.3477, 0, 0.3697], ["Br", "8j", 0.0219, 0.1974, 0.2044], ["Cl", "4i", 0.3622, 0, 0.9788]]}}, "notes_on_the_results": {"notes": ["Through its 4 Br, In shares corners with 4 Sn. Through its 4 Br and 2 Cl, Sn shares an edge with 1 Sn, and corners with 4 In.", "The strongest bonds, judged by their lengths, form layers, and the shortest contact between those is Sn–Br at 3.41 Å.", "The formation energy is relative to fcc In, grey Sn, solid Br₂ and Cl₂ molecules.", "No moments survive from a start with parallel spins.", "The band gap is indirect, from the zone-boundary point k = (0.5, 0.5, −0.5) to a point near k = (0.02, 0.53, −0.49). At their nearest, the two edges' k-points lie 0.27 Å⁻¹ apart. The least direct gap lies at a point near k = (0.24, 0.52, −0.48). Here k is in the reciprocal axes of the conventional cell."]}, "run_times": {"relaxation_and_ground_state": ["The learned potential PET-MAD, first guess at the structure, which DFT may not use (14 atoms): 13 s on 4 vCPUs (AMD EPYC).", "r²SCAN+rVV10 single point, 2 runs (14 atoms): 14 s (12 k-points) and 16 s (18 k-points, spin-polarised) on 4 vCPUs (Intel Xeon).", "r²SCAN+rVV10 relaxation, 2 runs (14 atoms): 14 s (75 k-points, 2 steps) and 20 s (18 k-points, 10 steps) on 16 vCPUs (Intel Xeon).", "r²SCAN+rVV10 single point with band energies, 4 runs (14 atoms, 18 k-points): from 11 s (bands at 30 k-points) to 25 s (bands at 75 k-points) on 16 vCPUs (Intel Xeon), summing to 71 s.", "r²SCAN+rVV10+SOC single point with band energies (14 atoms, 12 k-points, bands at 14 k-points): 28 s on 16 vCPUs (Intel Xeon).", "Together these used 38 vCPU-minutes."]}}